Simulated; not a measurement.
{"formula": "CaAlSi", "space_group": "P-6m2", "property": "pair of antisites", "of": {"defect": "Al and Si on each other's sites", "charge": 0}, "method": {"name": "r²SCAN supercell, relaxed in a fixed cell", "program": "dft", "known_error": "It wasn't checked against measurement; in our tests larger cells changed it by up to 0.52 eV, and may change it by more where the two atoms aren't neighbours or leave their sites."}, "notes": ["Two nearby atoms of unlike elements, from among Al, Ca and Si, were exchanged in a supercell of 48 atoms that repeats every 11.1 Å, and all atoms were relaxed in the fixed cell."], "values": {"energy_to_exchange_two_nearby_atoms_eV": 0.53}, "structure": {"cell": {"a": 4.193, "c": 4.396}, "sites": [["Ca", "1a", 0, 0, 0], ["Al", "1d", "1/3", "2/3", 0.5], ["Si", "1f", "2/3", "1/3", 0.5]], "relaxed_in": "r²SCAN", "starting_structure": "a calculated one from the Materials Project"}, "ground_state": {"method": "r²SCAN", "program": "dft", "energy_above_hull_meV_per_atom": 0, "magnetic_order": "none"}, "notes_on_the_results": {"notes": ["The cheapest pair that stays exchanged is Al–Si (2.42 Å), whose exchange takes 0.53 eV.", "The mean distance to the atoms that were nearest to each site goes from 2.42 to 2.38 Å with Si on Al's site (2 Si and 1 Al) and from 2.42 to 2.46 Å with Al on Si's site (1 Si and 2 Al).", "A learned potential (PET-OMat) gave DFT its first guesses. It finds the crystal itself ready to distort, which may be its own error, so it didn't look for other minima, and one may be lower. Also relaxed: Al–Ca (5.32 Å), 2.57 eV higher; Ca–Si (5.32 Å), 2.80 eV higher. Part of that comparison is only on the relaxation's coarser k-points. Al–Ca (3.27 Å) and Ca–Si (3.27 Å) don't count, since on relaxing one of the two atoms goes back to its own site."]}, "run_times": {"this_property": ["The learned potential PET-OMat, relaxations of a supercell with an antisite pair, 2 runs (48 atoms): 34 s (3 defect positions) and 41 s (2 defect positions) on 16 vCPUs (AMD EPYC).", "r²SCAN relaxation in a fixed cell, 7 runs (48 atoms, 16 k-points): from 25 s (4 steps) to 1.9 min (18 steps) on 16 vCPUs (AMD EPYC), summing to 6.2 min.", "r²SCAN single point, 2 runs (3 atoms): 6 s (256 k-points) and 15 s (2,048 k-points) on 4 vCPUs (AMD EPYC).", "r²SCAN single point, 2 runs (48 atoms, 128 k-points): 1.7 to 2.5 min each on 16 vCPUs (AMD EPYC).", "Together these used 3.1 vCPU-hours.", "Its runs, timed or not, include those on the perfect crystal."]}}